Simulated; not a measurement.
{"formula": "SrV3O9", "space_group": "C222_1", "property": "surface energy and band edges", "of": {"face": "(1 1 0)", "termination": "Sr, with O at 0.09 Å beneath it as cut"}, "method": {"name": "r²SCAN on a slab", "program": "dft"}, "notes": ["The cut breaks 10.0 Sr–O (2.62 to 2.67 Å) bonds per nm², for the two new faces together.", "The slab is bare and stoichiometric. A learned potential (PET-OMat) chose its cut and starting positions, from which r²SCAN relaxed it, with its middle held.", "The remaining notes are on the crystal's structure and ground state.", "Where the moments lie on non-metals, the gap in r²SCAN can be far narrower than a hybrid functional's.", "r²SCAN can choose the wrong magnetic order, or give one to a crystal that really has none."], "caution": "The crystal's structure or ground state is in some doubt; see the notes after the results.", "values": {"surface_energy_J_per_m2": null, "ionisation_energy_eV": null, "electron_affinity_eV": null}, "structure": {"cell": {"a": 9.508, "b": 11.729, "c": 7.911}, "sites": [["Sr", "4a", 0.1048, 0, 0], ["V", "4a", 0.7609, 0, 0], ["V", "8c", 0.0112, 0.3369, 0.4631], ["O", "4b", 0, 0.3779, 0.25], ["O", "8c", 0.0183, 0.1993, 0.4808], ["O", "8c", 0.1467, 0.384, 0.9466], ["O", "8c", 0.138, 0.0216, 0.6659], ["O", "8c", 0.158, 0.3995, 0.5458]], "relaxed_in": "r²SCAN", "starting_structure": "a calculated one from the Alexandria database", "slab": {"atoms": 78, "thickness_A": 22.2, "surface_cell": {"a": 7.55, "b": 7.91, "gamma": 90.0}}}, "ground_state": {"method": "r²SCAN", "program": "dft", "energy_above_hull_meV_per_atom": 127, "magnetic_order": "ferromagnetic", "kind_of_order_is_decided_in_this_method": false}, "notes_on_the_results": {"notes": ["The slab, or the cell that it's set against, may not have kept the crystal's state of spins and orbitals, since the slab has under a quarter of that cell's gap. More than 3.5 Å below the face, neighbouring atoms move 0.5 Å against each other as the slab relaxes, so it may no longer be a piece of this crystal. So its figures are unreliable, and none is given as a value.", "The remaining notes are on the crystal's structure and ground state.", "The crystal's relaxation moved far from the starting structure.", "The magnetic order is undecided, since the lowest states are too close to rank with confidence.", "The gap depends on the order: in r²SCAN and on the same k-points, another state, with opposed spins and no net moment, has a gap that is 0.11 eV wider."], "on_the_method": {"known_error": "None applies, since it gives no value."}}, "run_times": {"this_property": ["The learned potential PET-OMat, first guess at the structure, which DFT may not use (26 atoms): 10 s on 4 vCPUs (Intel Xeon).", "The learned potential PET-OMat, screening and relaxations of candidate slabs, 4 runs: from 2.6 min (at most 96 atoms, 1 face) to 13 min (at most 200 atoms, 5 faces) on 16 vCPUs (AMD EPYC), summing to 33 min.", "r²SCAN relaxation in a fixed cell, 2 runs (52 atoms, 9 k-points, spin-polarised, cell with vacuum, 8 steps): 6 to 9 s each on one H100 GPU.", "r²SCAN relaxation in a fixed cell (52 atoms, 20 k-points, spin-polarised, cell with vacuum, 5 steps): 4.4 min on 16 vCPUs (Intel Xeon).", "r²SCAN single point, 2 runs (52 atoms, spin-polarised, cell with vacuum): 58 s (12 k-points) and 4.4 min (40 k-points) on 16 vCPUs (AMD EPYC).", "r²SCAN single point (26 atoms, 72 k-points, spin-polarised): 61 s on 4 vCPUs (Intel Xeon 6975P-C).", "r²SCAN single point (26 atoms, 520 k-points, spin-polarised): 11 s on one H100 GPU.", "r²SCAN relaxation in a fixed cell, 4 runs (spin-polarised, cell with vacuum): from 2.0 min (78 atoms, 9 k-points, 6 steps) to 11 min (78 atoms, 25 k-points, 12 steps) on 16 vCPUs, summing to 21 min.", "r²SCAN single point, 7 runs (spin-polarised): from 56 s (26 atoms, 84 k-points) to 26 min (78 atoms, 40 k-points, cell with vacuum) on 16 vCPUs (Intel Xeon), summing to 44 min.", "r²SCAN single point (52 atoms, 6 k-points, spin-polarised, cell with vacuum): 2.1 min on 4 vCPUs (Intel Xeon Platinum 8488C).", "r²SCAN single point with band energies (78 atoms, 12 k-points, bands at 14 k-points, spin-polarised, cell with vacuum): 84 s on 16 vCPUs (AMD EPYC).", "r²SCAN single point with band energies, 2 runs (26 atoms, bands at 1 k-point, spin-polarised): 28 s (3×3×3 k-mesh) and 32 s (48 k-points) on 4 vCPUs (AMD EPYC).", "HSE06 single point with band energies (26 atoms, 3×3×3 k-mesh, bands at 4 k-points, spin-polarised): 3.1 min on 16 vCPUs (Intel Xeon).", "HSE06 single point (52 atoms, 6 k-points, spin-polarised, cell with vacuum): 4.5 min on 16 vCPUs (Intel Xeon).", "Together these used 31 vCPU-hours and 27 s of an H100.", "These runs were for 3 cuts of its faces together."]}}